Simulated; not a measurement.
{"formula": "Cd7ZnTe8", "space_group": "F-43m", "property": "surface energy and band edges", "of": {"face": "(2 1 0)", "terminations": ["half a plane of Cd, with Te at 0.64 Å beneath it as cut", "half a plane of Cd, with Te at 0.64 Å beneath it as cut"]}, "method": {"name": "r²SCAN+rVV10 on a slab, with HSE06 for the band edges that are marked so", "program": "dft", "known_error": "In our tests on ten faces, ionisation energies were on average 0.4 eV off in HSE06 and 0.8 in r²SCAN, and up to 1.1 and 1.7 too low (MgO), and seven faces' affinities 0.3 and 0.4 eV off on average, and up to 0.9 and 1.2; the surface energy is untested."}, "notes": ["The band edges are the crystal's own, and leave out the face's states in the gap, which either side may hold.", "The cut leaves half of one plane on each side, and a face that ends in a whole plane can have very different values.", "The cut breaks 7.5 Cd–Te (2.80 to 2.83 Å) and 1.1 Zn–Te (2.68 Å) bonds per nm², for the two new faces together.", "The slab's two sides end in the same planes, but their atoms may lie differently, so its energy and stress are their means, and any pair of numbers has one for each.", "The slab is bare and stoichiometric. A learned potential (PET-OMat) chose its cut and starting positions, from which r²SCAN+rVV10 relaxed it, with its middle held. A reconstruction may have been missed.", "The remaining notes are on the crystal's structure and ground state.", "Without spin–orbit coupling, a narrow gap in r²SCAN+rVV10 of a compound of Sb, Te, Hg or Tl can be too wide as well as too narrow.", "With spin–orbit coupling a gap in r²SCAN+rVV10 is usually too narrow, so it needn't be nearer the real one than the gap without."], "caution": "Some of these results are doubtful; see the notes after them.", "structure": {"cell": {"a": 12.924}, "sites": [["Cd", "4a", 0, 0, 0], ["Cd", "24g", 0.0015, 0.25, 0.25], ["Zn", "4b", 0.5, 0.5, 0.5], ["Te", "16e", 0.3804, 0.3804, 0.3804], ["Te", "16e", 0.8749, 0.8749, 0.8749]], "relaxed_in": "r²SCAN+rVV10", "starting_structure": "an ordered model of a disordered alloy, made by putting other elements into a structure from the Materials Project or the Crystallography Open Database and relaxing it with the learned potential PET-OMat", "slab": {"atoms": 96, "thickness_A": 17.3, "surface_cell": {"a": 12.92, "b": 15.83, "gamma": 114.1}}}, "values": {"mean_surface_energy_J_per_m2": 0.57, "ionisation_energy_eV": [5.59, 5.5], "electron_affinity_eV": [4.4, 4.3], "ionisation_energy_hse06_eV": [5.82, 5.72], "electron_affinity_hse06_eV": [4.21, 4.11], "filled_surface_states_above_valence_top_eV": 0.71, "mean_tensile_surface_stress_averaged_over_directions_N_per_m": 0.2, "outer_atoms_move_out_from_slab_middle_A": [{"Cd": -1.25}, {"Cd": -1.2}]}, "ground_state": {"method": "r²SCAN+rVV10", "program": "dft", "energy_above_hull_meV_per_atom": 7, "magnetic_order": "none"}, "notes_on_the_results": {"notes": ["Relaxing moves Cd atoms by up to 1.5 Å, so the values are of a face that has rearranged, and may no longer end as it was cut.", "The values leave out spin–orbit coupling, which takes the crystal's gap from 1.19 to 0.93 eV, and can move both band edges.", "Another cut of this face gives 0.57 J/m², as the mean of its two sides.", "Another cut of this face, which the learned potential puts about as low or lower, wasn't calculated to the end or failed a check.", "The remaining notes are on the crystal's structure and ground state.", "The ground state's band edges weren't searched for again with spin–orbit coupling, so its gap with that may be too wide."]}, "run_times": {"this_property": ["The learned potential PET-OMat, first guess at the structure, which DFT may not use (16 atoms): 8 s on 4 vCPUs (AMD EPYC).", "The learned potential PET-OMat, screening and relaxations of candidate slabs, 4 runs (at most 128 atoms): from 57 s (1 face) to 3.3 min (7 faces) on 16 vCPUs, summing to 7.5 min.", "r²SCAN+rVV10 single point, 27 runs: from 14 s (16 atoms, 36 k-points) to 10 min (96 atoms, 20 k-points, cell with vacuum) on 16 vCPUs, summing to 70 min.", "r²SCAN+rVV10 single point, 5 runs: from 27 s (16 atoms, 36 k-points) to 62 s (16 atoms, 72 k-points) on 4 vCPUs (AMD EPYC), summing to 3.7 min.", "r²SCAN+rVV10 relaxation in a fixed cell, 10 runs (4 k-points, cell with vacuum): from 34 s (32 atoms, 6 steps) to 4.4 min (96 atoms, 6 steps) on 16 vCPUs (AMD EPYC), summing to 22 min.", "r²SCAN+rVV10 single point with band energies, 5 runs (cell with vacuum): from 42 s (48 atoms, 9 k-points, bands at 8 k-points) to 9.1 min (96 atoms, 6 k-points, bands at 14 k-points) on 16 vCPUs, summing to 28 min.", "r²SCAN+rVV10 single point with band energies, 2 runs (16 atoms, bands at 1 k-point): 10 s (16 k-points) and 14 s (3×3×3 k-mesh) on 4 vCPUs (AMD EPYC).", "HSE06 single point (16 atoms, 3×3×3 k-mesh): 25 s on 16 vCPUs (AMD EPYC).", "HSE06 single point, 3 runs (cell with vacuum): from 22 min (32 atoms, 4 k-points) to 45 min (48 atoms, 2 k-points) on 16 vCPUs (AMD EPYC), summing to 91 min.", "HSE06 single point, 2 runs (64 atoms, 4 k-points, cell with vacuum): 2.0 to 4.0 h each on 32 vCPUs.", "Together these used 252 vCPU-hours.", "These runs were for 8 cuts of its faces together."]}}